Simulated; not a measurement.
{"material": "Hf0.5Zr0.5O2 with Si on 3.12% of the cation sites and uncompensated vacancies on 1.56% of the O sites, stress-free", "wanted": "its permittivity, stiffness and piezoelectric constants", "series": ["Hf0.5Zr0.5O2 with 1 Si on cation sites and n uncompensated anion vacancies, in a cell of 32 formula units, stress-free: the number n changes", "Fluorite oxides with 1 Si on cation sites and 1 uncompensated anion vacancy, in a cell of 32 formula units, stress-free: the host changes", "Hf0.5Zr0.5O2 with n Si on cation sites and 1 uncompensated anion vacancy, in a cell of 32 formula units, stress-free: the number n changes"], "method": "Plane-wave PAW DFT in our DFT code, at 0 K, in a neutral periodic cell of 32 formula units, Zr16Hf15SiO63, with a smooth cutoff centred at 570 eV (510 in HSE06). Structures were searched with the learned potential PET-MAD, and relaxed on the forces of r²SCAN+rVV10. The cations are in one fixed quasi-random arrangement. Vacancies and guest anions are on the lowest sites that a search of each stress-free phase found. The search for the tetragonal phase leans against forms in which Hf and Zr lose their eighth bond, so such a form can lie lower. The cell's edges are relaxed and its angles held, but for the monoclinic one. Values in r²SCAN, PBEsol, LDA and HSE06 are each relaxed again in that functional, on its own lattice. Gaps are between the last filled and the first empty level on four k-points that include Γ, after a search for lower electronic states. Optical permittivities and Born charges are by perturbation theory, on k-points that our DFT code refines. The ions' harmonic response, the stiffness and the Berry phases are by finite differences on the k-point (¼, ¼, ¼), and in HSE06 on those four points.", "definitions": "Permittivities are relative and at fixed strain, stiffnesses are at fixed field, and piezoelectric constants are the proper ones. All are those of one domain, with no part from moving walls, hopping defects or a change of phase. Axes 1, 2 and 3 are x, y and z, which lie along or near each cell's a, b and c. In the polar phase a is the long axis, and c points along the polarisation as counted from the fluorite structure. The tetragonal phase has a cell like the fluorite's, and its fourfold axis is that of its largest shift, which is usually a. d33f is along c, with the plane across it clamped. A mean is a third of the trace. The effective polar frequency is that at which one vibration with all the Born charges' strength would give the ions' part of the permittivity. The shifts are means along axis 3, for a field or a strain along it, and linearity is tested only there. Coordinations are Hoppe's effective ones.", "known_errors": ["Mean errors of r²SCAN+rVV10 against measurements at room temperature, with marks that were set beforehand: monoclinic and polar fluorites' static permittivity, 17% on 4 values (mark 25%); bulk yttria-stabilised zirconia's static permittivity, 21% on 4 values (mark 20%) and 44% on 1 change with doping, which misses; doped tetragonal and cubic films' static permittivity, 41% on 6 values (mark 25%), which misses; yttria-stabilised zirconia's optical permittivity, 9% on 1 value (mark 10%).", "For HfO2 and its alloys alone, the sizes were off by these amounts: static permittivity −31 to +145% (8 values).", "For ZrO2 and its alloys alone, the sizes were off by these amounts: static permittivity −11 to +27% (6 values); optical permittivity +9% (1 value).", "Laboratories differ by up to about half on these permittivities. Stiffnesses, piezoelectric constants, strained films and uncompensated vacancies weren't checked against measurements.", "Against denser k-meshes, in one or two doped cells, the semilocal permittivities, stiffnesses and e33 moved by 0.2% at most, and the shears' e by under 2%, but the one k-point splits tetragonal HfO2's two equal principal values by up to 6%.", "In 16 polar cells VASP, along our DFT code's patterns of shifts, differed on average by 2.9% in the ions' part of ε33, 3.7% in e33 and 0.6% in C33.", "In 3 doped hafnias, the standard deviation between two or three quasi-random arrangements was 0 to 2% in the monoclinic phase's mean static permittivity, 1 to 5% in the polar one's, 18 to 39% in the tetragonal one's and 7 to 43% in e33.", "In 5 doped zirconias, the standard deviation between two or three quasi-random arrangements was 0 to 1% in the monoclinic phase's mean static permittivity, 1 to 10% in the polar one's, 2 to 7% in the tetragonal one's and 3 to 32% in e33."], "doubts": ["Some of these results are doubtful; see the notes after them."], "phases": {"polar orthorhombic (Pca2₁)": {"mean_static_permittivity": {"r²SCAN+rVV10": 22.9, "r²SCAN": 23.6, "PBEsol": 24.3, "LDA": 23.0, "HSE06": 22.7}, "static_permittivity_11_22_33": {"r²SCAN+rVV10": [20.2, 24.3, 24.2], "r²SCAN": [20.7, 25.1, 25.1], "PBEsol": [21.6, 26.3, 25.1], "LDA": [20.5, 25.0, 23.5], "HSE06": [19.9, 23.9, 24.3]}, "mean_optical_permittivity": {"r²SCAN+rVV10": 5.0, "r²SCAN": 4.97, "PBEsol": 5.46, "LDA": 5.49, "HSE06": 4.62}, "e33_C_per_m2": {"r²SCAN+rVV10": -1.25, "r²SCAN": -1.13, "PBEsol": -1.16, "LDA": -1.34, "HSE06": -1.12}, "e31_C_per_m2": {"r²SCAN+rVV10": -1.51, "r²SCAN": -1.8, "PBEsol": -1.41, "LDA": -1.09, "HSE06": -1.87}, "e32_C_per_m2": {"r²SCAN+rVV10": -1.6, "r²SCAN": -1.62, "PBEsol": -1.51, "LDA": -1.45, "HSE06": -1.57}, "e15_C_per_m2": {"r²SCAN+rVV10": -0.21, "r²SCAN": -0.28, "PBEsol": -0.2, "LDA": -0.12, "HSE06": -0.3}, "e24_C_per_m2": {"r²SCAN+rVV10": 0.68, "r²SCAN": 0.67, "PBEsol": 0.73, "LDA": 0.75, "HSE06": 0.58}, "d33_pm_per_V": {"r²SCAN+rVV10": -1.7, "r²SCAN": -1.1, "PBEsol": -1.6, "LDA": -2.4, "HSE06": -1.1}, "d31_pm_per_V": {"r²SCAN+rVV10": -2.7, "r²SCAN": -4.0, "PBEsol": -2.6, "LDA": -1.2, "HSE06": -4.4}, "d32_pm_per_V": {"r²SCAN+rVV10": -2.8, "r²SCAN": -2.7, "PBEsol": -2.8, "LDA": -2.7, "HSE06": -2.4}, "d15_pm_per_V": {"r²SCAN+rVV10": -2.4, "r²SCAN": -3.4, "PBEsol": -2.4, "LDA": -1.2, "HSE06": -3.7}, "d24_pm_per_V": {"r²SCAN+rVV10": 7.9, "r²SCAN": 7.9, "PBEsol": 9.1, "LDA": 9.0, "HSE06": 6.7}, "d33f_pm_per_V": {"r²SCAN+rVV10": -3.37, "r²SCAN": -3.04, "PBEsol": -3.26, "LDA": -3.65, "HSE06": -2.92}, "C11_C22_C33_GPa": {"r²SCAN+rVV10": [358, 371, 372], "r²SCAN": [338, 371, 374], "PBEsol": [344, 356, 357], "LDA": [376, 371, 368], "HSE06": [333, 381, 383]}, "C23_C13_C12_GPa": {"r²SCAN+rVV10": [121, 104, 131], "r²SCAN": [121, 97, 123], "PBEsol": [119, 103, 128], "LDA": [124, 116, 143], "HSE06": [123, 93, 121]}, "C44_C55_C66_GPa": {"r²SCAN+rVV10": [87, 89, 120], "r²SCAN": [85, 82, 115], "PBEsol": [81, 83, 113], "LDA": [86, 92, 121], "HSE06": [88, 81, 115]}, "Hill_bulk_and_shear_moduli_GPa": {"r²SCAN+rVV10": [201, 107], "r²SCAN": [196, 104], "PBEsol": [195, 101], "LDA": [208, 107], "HSE06": [196, 105]}, "gap_eV": {"r²SCAN+rVV10": 2.27, "r²SCAN": 2.27, "PBEsol": 1.91, "LDA": 1.83, "HSE06": 3.0}, "lattice_constants_A": {"r²SCAN+rVV10": [5.257, 5.029, 5.07], "r²SCAN": [5.274, 5.042, 5.084], "PBEsol": [5.247, 5.024, 5.062], "LDA": [5.2, 4.986, 5.019], "HSE06": [5.265, 5.037, 5.078]}, "what_explains_them_in_r²SCAN+rVV10": {"volume_per_cation_site_A3": 33.51, "density_g_per_cm3": 8.011, "by_element": {"Si": {"coordination": 2.9, "bond_A": 1.778, "bader_charge_e": 1.86, "mean_born_charge_e": 2.73, "shift_against_O_pm_per_MV_per_cm": -0.01, "shift_against_O_pm_per_percent_of_strain": -0.95}, "Hf": {"coordination": 6.7, "bond_A": 2.127, "bader_charge_e": 2.73, "mean_born_charge_e": 5.27, "shift_against_O_pm_per_MV_per_cm": 0.78, "shift_against_O_pm_per_percent_of_strain": -0.98}, "Zr": {"coordination": 6.7, "bond_A": 2.144, "bader_charge_e": 2.69, "mean_born_charge_e": 5.33, "shift_against_O_pm_per_MV_per_cm": 0.82, "shift_against_O_pm_per_percent_of_strain": -1.01}, "O": {"coordination": 3.3, "bond_A": 2.124, "bader_charge_e": -1.36, "mean_born_charge_e": -2.65}}, "largest_shear_stress_that_the_held_shape_leaves_GPa": 0.6, "anions'_mean_polar_shift_A": 0.268, "vacancies'_and_guest_anions'_sites": [{"what": "anion vacancy", "bonded_sites": ["Hf", "Si", "Zr"], "nearest_dopant_A": 2.0}], "effective_polar_frequency_per_cm": 310, "ions'_part_of_the_permittivity_33": {"linear": 19.3, "between fields of ±1 MV/cm": 19.3}, "with_the_ions_clamped": {"e33_C_per_m2": 0.63, "C33_GPa": 429}, "ions'_part_of_e33_C_per_m2": {"linear": -1.88, "between strains of ±0.5%": -1.88}}}, "tetragonal (P4₂/nmc)": {"mean_static_permittivity": {"r²SCAN+rVV10": 49.9, "r²SCAN": 72.9, "PBEsol": 50.6, "LDA": 36.8, "HSE06": 62.6}, "static_permittivity's_principal_values": {"r²SCAN+rVV10": [20.2, 58.8, 70.6], "r²SCAN": [20.0, 77.7, 121.0], "PBEsol": [21.8, 60.8, 69.3], "LDA": [23.3, 42.9, 44.3], "HSE06": [20.5, 69.3, 97.9]}, "mean_optical_permittivity": {"r²SCAN+rVV10": 5.07, "r²SCAN": 5.04, "PBEsol": 5.55, "LDA": 5.59, "HSE06": 4.72}, "Hill_bulk_and_shear_moduli_GPa": {"r²SCAN+rVV10": [188, 53]}, "gap_eV": {"r²SCAN+rVV10": 1.55, "r²SCAN": 1.55, "PBEsol": 1.23, "LDA": 1.19, "HSE06": 2.2}, "lattice_constants_A": {"r²SCAN+rVV10": [5.173, 5.058, 5.054], "r²SCAN": [5.207, 5.069, 5.066], "PBEsol": [5.152, 5.051, 5.048], "LDA": [5.075, 5.016, 5.012], "HSE06": [5.185, 5.06, 5.058]}, "share_of_Hf_and_Zr_with_eight_bonds_of_those_that_vacancies_allow": {"r²SCAN+rVV10": 1.0, "r²SCAN": 0.96, "PBEsol": 1.0, "LDA": 1.0, "HSE06": 0.96}, "what_explains_them_in_r²SCAN+rVV10": {"volume_per_cation_site_A3": 33.06, "density_g_per_cm3": 8.121, "by_element": {"Si": {"coordination": 4.0, "bond_A": 1.674, "bader_charge_e": 3.3, "mean_born_charge_e": 3.73, "shift_against_O_pm_per_MV_per_cm": 0.54}, "Hf": {"coordination": 6.5, "bond_A": 2.132, "bader_charge_e": 2.74, "mean_born_charge_e": 5.34, "shift_against_O_pm_per_MV_per_cm": 2.42}, "Zr": {"coordination": 6.5, "bond_A": 2.152, "bader_charge_e": 2.63, "mean_born_charge_e": 5.26, "shift_against_O_pm_per_MV_per_cm": 2.12}, "O": {"coordination": 3.2, "bond_A": 2.111, "bader_charge_e": -1.37, "mean_born_charge_e": -2.67}}, "largest_shear_stress_that_the_held_shape_leaves_GPa": 0.2, "anions'_mean_tetragonal_shift_along_a_b_c_A": [0.27, 0.07, 0.06], "vacancies'_and_guest_anions'_sites": [{"what": "anion vacancy", "bonded_sites": ["Zr", "Zr", "Zr", "Zr"], "nearest_dopant_A": 4.1}], "effective_polar_frequency_per_cm": 198, "ions'_part_of_the_permittivity_33": {"linear": 55.0, "between fields of ±1 MV/cm": 55.1}}}, "monoclinic (P2₁/c)": {"mean_static_permittivity": {"r²SCAN+rVV10": 18.4, "r²SCAN": 18.6, "PBEsol": 19.4, "LDA": 19.2, "HSE06": 17.9}, "static_permittivity's_principal_values": {"r²SCAN+rVV10": [15.1, 19.0, 21.0], "r²SCAN": [15.4, 19.2, 21.3], "PBEsol": [15.9, 19.9, 22.4], "LDA": [15.6, 19.5, 22.5], "HSE06": [15.0, 18.3, 20.3]}, "mean_optical_permittivity": {"r²SCAN+rVV10": 4.91, "r²SCAN": 4.87, "PBEsol": 5.42, "LDA": 5.51, "HSE06": 4.53}, "Hill_bulk_and_shear_moduli_GPa": {"r²SCAN+rVV10": [169, 88]}, "gap_eV": {"r²SCAN+rVV10": 1.09, "r²SCAN": 1.13, "PBEsol": 0.69, "LDA": 0.58, "HSE06": 1.8}, "lattice_constants_A": {"r²SCAN+rVV10": [5.284, 5.09, 5.184], "r²SCAN": [5.323, 5.115, 5.177], "PBEsol": [5.285, 5.09, 5.173], "LDA": [5.221, 5.04, 5.142], "HSE06": [5.32, 5.119, 5.16]}, "what_explains_them_in_r²SCAN+rVV10": {"angles_deg": [90.0, 90.0, 99.1], "volume_per_cation_site_A3": 34.42, "density_g_per_cm3": 7.8, "by_element": {"Si": {"coordination": 4.9, "bond_A": 1.778, "bader_charge_e": 3.29, "mean_born_charge_e": 4.12, "shift_against_O_pm_per_MV_per_cm": 0.44}, "Hf": {"coordination": 6.7, "bond_A": 2.124, "bader_charge_e": 2.72, "mean_born_charge_e": 5.21, "shift_against_O_pm_per_MV_per_cm": 0.51}, "Zr": {"coordination": 6.4, "bond_A": 2.135, "bader_charge_e": 2.61, "mean_born_charge_e": 5.11, "shift_against_O_pm_per_MV_per_cm": 0.53}, "O": {"coordination": 3.3, "bond_A": 2.109, "bader_charge_e": -1.36, "mean_born_charge_e": -2.6}}, "largest_shear_stress_that_the_held_shape_leaves_GPa": 1.0, "vacancies'_and_guest_anions'_sites": [{"what": "anion vacancy", "bonded_sites": ["Si", "Zr", "Zr", "Zr"], "nearest_dopant_A": 2.2}], "effective_polar_frequency_per_cm": 353, "ions'_part_of_the_permittivity_33": {"linear": 14.0, "between fields of ±1 MV/cm": 14.1}}}}, "changes": {"from": "Hf0.5Zr0.5O2 with Si on 3.12% of the cation sites, stress-free", "the polar phase's mean static permittivity": {"r²SCAN+rVV10": -0.1, "r²SCAN": -0.3, "PBEsol": 0.0, "LDA": 0.2, "HSE06": -0.3, "methods_agree_on_the_sign": "too close to tell"}, "the polar phase's e33, in C/m²": {"r²SCAN+rVV10": 0.06, "r²SCAN": 0.01, "PBEsol": 0.07, "LDA": 0.11, "HSE06": -0.01, "methods_agree_on_the_sign": "too close to tell"}, "the polar phase's d33 with its plane clamped, in pm/V": {"r²SCAN+rVV10": 0.11, "r²SCAN": -0.03, "PBEsol": 0.14, "LDA": 0.23, "HSE06": -0.06, "methods_agree_on_the_sign": "no"}, "the tetragonal phase's mean static permittivity": {"r²SCAN+rVV10": -1.3, "PBEsol": -1.5, "LDA": -0.6, "methods_agree_on_the_sign": "no", "note": "In at least one method the other case's tetragonal cell is far from its pure phase."}, "the monoclinic phase's mean static permittivity": {"r²SCAN+rVV10": 0.2, "r²SCAN": 0.1, "PBEsol": 0.2, "LDA": 0.3, "HSE06": 0.1, "methods_agree_on_the_sign": "too close to tell"}}, "r²SCAN+rVV10_structure_of_the_polar_phase": {"cell_A": [[10.513, 0.0, 0.0], [0.0, 10.059, 0.0], [0.0, 0.0, 10.139]], "fractional_positions": {"Si": "0.9574 0.0265 0.9715", "Hf": "0.9832 0.9871 0.5051; 0.0187 0.7590 0.2493; 0.9860 0.4957 0.4990; 0.0189 0.2642 0.7446; 0.7333 0.7573 0.5038; 0.7337 0.2565 0.4995; 0.5176 0.7577 0.7520; 0.5165 0.7567 0.2515; 0.4862 0.4917 0.0019; 0.4840 0.4907 0.4982; 0.5172 0.2590 0.7478; 0.2644 0.9849 0.2513; 0.2356 0.7595 0.0023; 0.2323 0.7575 0.5028; 0.2445 0.2554 0.9891", "Zr": "0.0201 0.7640 0.7602; 0.9850 0.4861 0.0010; 0.0114 0.2561 0.2604; 0.7623 0.9913 0.7510; 0.7700 0.9824 0.2516; 0.7395 0.7589 0.0057; 0.7672 0.4930 0.7497; 0.7658 0.4915 0.2512; 0.7323 0.2603 0.9988; 0.4855 0.9887 0.0019; 0.4826 0.9886 0.5007; 0.5162 0.2554 0.2506; 0.2654 0.9870 0.7557; 0.2679 0.4938 0.7480; 0.2637 0.4888 0.2465; 0.2352 0.2545 0.4983", "O": "0.8778 0.8791 0.8937; 0.8815 0.8541 0.6354; 0.8685 0.8532 0.3857; 0.8718 0.8345 0.1404; 0.9337 0.5944 0.8261; 0.8184 0.5895 0.5681; 0.9348 0.5867 0.3191; 0.8147 0.5795 0.0666; 0.8683 0.3540 0.8720; 0.8860 0.3575 0.6226; 0.8662 0.3531 0.3763; 0.8851 0.3442 0.1243; 0.9326 0.0964 0.8171; 0.8160 0.0884 0.5693; 0.9342 0.0839 0.3207; 0.8191 0.0814 0.0523; 0.6193 0.8944 0.8766; 0.6318 0.8930 0.6262; 0.6180 0.8909 0.3762; 0.6324 0.8946 0.1264; 0.6897 0.6658 0.8167; 0.5670 0.6574 0.5712; 0.6836 0.6578 0.3237; 0.5694 0.6586 0.0724; 0.6173 0.3953 0.8750; 0.6352 0.3926 0.6245; 0.6162 0.3913 0.3763; 0.6331 0.3938 0.1255; 0.6828 0.1624 0.8156; 0.5662 0.1587 0.5682; 0.6867 0.1579 0.3169; 0.5671 0.1593 0.0682; 0.3730 0.8508 0.8776; 0.3822 0.8519 0.6277; 0.3665 0.8498 0.3761; 0.3883 0.8538 0.1263; 0.4385 0.5881 0.8204; 0.3192 0.5893 0.5693; 0.4342 0.5859 0.3170; 0.3178 0.5856 0.0686; 0.3702 0.3551 0.8725; 0.3863 0.3536 0.6221; 0.3647 0.3543 0.3721; 0.3863 0.3518 0.1205; 0.4328 0.0917 0.8215; 0.3152 0.0860 0.5674; 0.4339 0.0856 0.3178; 0.3075 0.0856 0.0683; 0.1268 0.8923 0.8779; 0.1311 0.8959 0.6273; 0.1165 0.8928 0.3808; 0.1474 0.8714 0.1396; 0.1857 0.6573 0.8229; 0.0682 0.6594 0.5764; 0.1832 0.6520 0.3297; 0.0723 0.6456 0.0780; 0.1190 0.3936 0.8731; 0.1356 0.3944 0.6223; 0.1143 0.3922 0.3738; 0.1335 0.3628 0.1209; 0.1842 0.1625 0.8144; 0.0642 0.1606 0.5664; 0.1809 0.1554 0.3153"}}, "notes_on_the_results": {"doubts": ["The methods disagree widely on the tetragonal phase's mean static permittivity: from 36.8 to 72.9.", "In LDA the monoclinic phase's gap is under 0.6 eV, where a functional's error in the gap can weigh heavily on the responses."]}, "run_times": ["one phase's search with PET-MAD, and its r²SCAN+rVV10 relaxations in our DFT code, 3 runs (96 atoms): 348 to 605 s each on 4 vCPUs (AMD EPYC).", "one phase's search with PET-MAD, and its r²SCAN+rVV10 relaxations in our DFT code, 3 runs (96 atoms): 336 to 406 s each on 8 vCPUs (AMD EPYC).", "r²SCAN+rVV10 single points in our DFT code with a vacancy on each distinct site, and relaxations with steps from PET-MAD, 3 runs (95 atoms): 3,440 to 3,709 s each on 8 vCPUs (AMD EPYC).", "r²SCAN+rVV10 relaxations and responses to fields and strains, for 3 phases, in our DFT code (95 atoms): 257 s on one H200.", "the phases relaxed again in r²SCAN, in our DFT code, with steps from PET-MAD (95 atoms): 427 s on 8 vCPUs (AMD EPYC).", "r²SCAN relaxations and responses to fields and strains, for 3 phases, in our DFT code (95 atoms): 129 s on one H200.", "the phases relaxed again in PBEsol, in our DFT code, with steps from PET-MAD (95 atoms): 283 s on 8 vCPUs (AMD EPYC).", "PBEsol relaxations and responses to fields and strains, for 3 phases, in our DFT code (95 atoms): 114 s on one H200.", "the phases relaxed again in LDA, in our DFT code, with steps from PET-MAD (95 atoms): 267 s on 8 vCPUs (AMD EPYC).", "LDA relaxations and responses to fields and strains, for 3 phases, in our DFT code (95 atoms): 118 s on one H200.", "HSE06 relaxations and responses to fields and strains, for 3 phases, in our DFT code (95 atoms): 492 s on one H200."]}